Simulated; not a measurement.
{"formula": "C8H18Cu3N12O6S2", "space_group": "P-1", "property": "magnetic ordering temperature, exchange couplings and magnons", "method": {"name": "r²SCAN+rVV10 fit to collinear orders' energies, with a classical Monte Carlo", "program": "The DFT code and UppASD 6.0.2", "known_error": "Our tests had too few crystals with such spins to give its error."}, "notes": ["These values belong to the calculated collinear order, which may well not be the real one, and another order would have others.", "The couplings are from the energies of collinear orders, with the relaxed crystal held. 16 runs were made, in cells of up to 98 atoms. The k-meshes have 12 to 27 points.", "This fit gave KCuF₃ five times its measured temperature, so with spins on Cu its temperatures may be far too high.", "The Curie–Weiss temperature is much rougher than an ordering temperature, and can have the wrong sign where couplings compete.", "A coupling's neighbours are the number of such pairs that an atom of its first site has, on average.", "With the same couplings, quantum spins S would have mean-field and Curie–Weiss temperatures (S + 1)/S times as large as these classical ones.", "An element's sites are numbered as they come in the structure.", "The remaining notes are on the crystal's structure and ground state.", "r²SCAN makes azides too stable beside N₂. So an azide can seem stable though the real one would release energy by giving off N₂.", "Without a U, the gap in r²SCAN+rVV10 of a compound with moments on an open d shell can be several times too narrow.", "r²SCAN+rVV10 can choose the wrong magnetic order, or give one to a crystal that really has none."], "caution": "Some of these results are doubtful; see the notes after them.", "structure": {"cell": {"a": 8.306, "b": 8.436, "c": 9.187, "alpha": 91.64, "beta": 110.82, "gamma": 115.69}, "sites": [["Cu", "1a", 0, 0, 0], ["Cu", "2i", 0.3158, 0.3146, 0.9367], ["C", "2i", 0.031, 0.63, 0.7549], ["C", "2i", 0.0677, 0.9137, 0.3132], ["C", "2i", 0.2089, 0.959, 0.4841], ["C", "2i", 0.2834, 0.6496, 0.2322], ["O", "2i", 0.1012, 0.2195, 0.7275], ["O", "2i", 0.1118, 0.3312, 0.0418], ["O", "2i", 0.1286, 0.0127, 0.2241], ["N", "2i", 0.2527, 0.0723, 0.9806], ["N", "2i", 0.3362, 0.589, 0.6087], ["N", "2i", 0.3864, 0.5709, 0.7373], ["N", "2i", 0.3786, 0.0493, 0.0796], ["N", "2i", 0.4347, 0.5495, 0.8726], ["N", "2i", 0.4966, 0.0241, 0.1696], ["H", "2i", 0.0123, 0.4359, 0.3665], ["H", "2i", 0.1106, 0.5764, 0.8425], ["H", "2i", 0.117, 0.7756, 0.7733], ["H", "2i", 0.1852, 0.8382, 0.5318], ["H", "2i", 0.1729, 0.6756, 0.1451], ["H", "2i", 0.1867, 0.0476, 0.5553], ["H", "2i", 0.3243, 0.7129, 0.3538], ["H", "2i", 0.3586, 1.0309, 0.4942], ["H", "2i", 0.4132, 0.6954, 0.207], ["S", "2i", 0.1862, 0.4121, 0.2189]], "relaxed_in": "r²SCAN+rVV10", "starting_structure": "a measured one from the Crystallography Open Database"}, "values": {"curie_temperature_K": null, "mean_field_temperature_K": 46, "curie_weiss_temperature_K": 46, "model_keeps_the_order": true, "magnon_bandwidth_meV": 47, "mean_spins_with_what_they_induce_μB": {"Cu1": 1.0, "Cu2": 1.0}, "chief_couplings": [{"pair": "Cu1–Cu2", "distance_Å": 3.07, "neighbours": 2, "J_meV": 6.45}, {"pair": "Cu1–Cu2", "distance_Å": 5.92, "neighbours": 2, "J_meV": 0.12}, {"pair": "Cu2–Cu2", "distance_Å": 3.08, "neighbours": 1, "J_meV": 4.6}]}, "ground_state": {"method": "r²SCAN+rVV10", "program": "dft", "energy_above_hull_meV_per_atom": 371, "magnetic_order": "ferromagnetic", "kind_of_order_is_decided_in_this_method": false}, "notes_on_the_results": {"notes": ["They are fitted to E = −Σ J e·e over pairs of unit vectors, so a positive J favours parallel spins. There are 8 couplings, out to 8.0 Å, which take in those of longer bonds. Of the couplings, 5 are too small to tell from none, and taken as none. The fit misses the energies by 0.05 meV per spin, where those energies span 12 meV per spin.", "All of one atom's couplings add up to: Cu1 +13.1, Cu2 +11.2 meV.", "In the model this order is stable against every small turn, so no spiral, canting or other order lies lower.", "In a classical Monte Carlo (UppASD) it orders at 1.7 K, against 46 K in mean field. Its couplings of over a twentieth of the strongest join the spins only into chains. The Monte Carlo's figure then rests on what little holds the order together, and on the shape of the sample that was simulated, so it isn't given as a value. Whether and where the real crystal orders would also depend on quantum fluctuations and on the anisotropy, which is left out.", "The magnons are from linear spin-wave theory without anisotropy, and some spins twist almost freely, at least in one direction, so no stiffness is given for the long waves.", "The remaining notes are on the crystal's structure and ground state.", "Its volume ends 7% smaller than in the measured structure from which it began. The calculation leaves out thermal and zero-point expansion.", "The magnetic order is undecided, since the lowest states are too close to rank with confidence."]}, "run_times": {"this_property": ["r²SCAN+rVV10 single point, 16 runs (spin-polarised): from 20 s (49 atoms, 3×3×3 k-mesh) to 48 s (98 atoms, 12 k-points) on 16 vCPUs (AMD EPYC), summing to 8.3 min.", "UppASD, classical Heisenberg Monte Carlo temperature scan with the model's ground state and spin waves (3 spins and 5 couplings per cell, supercells of some thousands of spins): 23 s on 16 vCPUs (AMD EPYC).", "Together these used 2.3 vCPU-hours."]}}